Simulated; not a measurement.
{"formula": "CrV2O5", "space_group": "Cc", "property": "magnetic ordering temperature, exchange couplings and magnons", "method": {"name": "r²SCAN+U (U = 1 eV on Cr and 1 eV on V) fit to collinear orders' energies, with a classical Monte Carlo", "program": "The DFT code and UppASD 6.0.2", "known_error": "On oxides and fluorides with a U it was mostly too low, and came within a quarter of the measured ordering temperature for 7 of 9 in our first test but only 1 of 11 in a second, where it gave 0.1 to 2 times the measured one, and it was far too high for a ferromagnetic iodide."}, "notes": ["The Curie–Weiss temperature is much rougher than an ordering temperature, and can have the wrong sign where couplings compete.", "A coupling's neighbours are the number of such pairs that an atom of its first site has, on average.", "With a U the couplings and magnons may still be too strong. Classical spins order too low, which can hide that in the temperature.", "An element's sites are numbered as they come in the structure.", "The remaining notes are on the crystal's structure and ground state.", "In our tests on oxides, the gap in r²SCAN with a U missed measured ones by 0.5 eV on average, and was about as often too wide as too narrow.", "r²SCAN+U can choose the wrong magnetic order, or give one to a crystal that really has none.", "With a U, an order of the d orbitals can distort a crystal far more than it really does."], "structure": {"cell": {"a": 10.005, "b": 5.05, "c": 6.926, "beta": 111.8}, "sites": [["Cr", "4a", 0, 0.0058, 0], ["V", "4a", 0.1311, 0.4931, 0.7244], ["V", "4a", 0.3659, 0.0012, 0.7731], ["O", "4a", 0.0001, 0.1999, 0.7453], ["O", "4a", 0.0776, 0.3398, 0.4437], ["O", "4a", 0.1855, 0.1605, 0.1575], ["O", "4a", 0.302, 0.3584, 0.8359], ["O", "4a", 0.4195, 0.1576, 0.5533]], "relaxed_in": "r²SCAN+U (U = 1 eV on Cr and 1 eV on V)", "starting_structure": "a calculated one from the Open Quantum Materials Database"}, "values": {"curie_temperature_K": 122, "mean_field_temperature_K": 230, "curie_weiss_temperature_K": 153, "model_keeps_the_order": true, "magnon_bandwidth_meV": 177, "spin_wave_stiffness_meV_Å2": 35, "exchange_stiffness_pJ_per_m": 1.0, "mean_spins_with_what_they_induce_μB": {"Cr": 3.0, "V1": 1.0, "V2": 2.0}, "chief_couplings": [{"pair": "V1–V2", "distance_Å": 2.8, "neighbours": 1, "J_meV": 4.5}, {"pair": "V1–V2", "distance_Å": 3.35, "neighbours": 1, "J_meV": 26.0}, {"pair": "V1–V2", "distance_Å": 3.41, "neighbours": 1, "J_meV": 6.4}, {"pair": "Cr–V2", "distance_Å": 2.99, "neighbours": 1, "J_meV": -8.1}, {"pair": "Cr–V2", "distance_Å": 3.03, "neighbours": 1, "J_meV": -7.0}, {"pair": "Cr–V2", "distance_Å": 3.44, "neighbours": 1, "J_meV": 20.1}, {"pair": "Cr–V2", "distance_Å": 3.67, "neighbours": 1, "J_meV": 7.2}, {"pair": "Cr–V2", "distance_Å": 3.72, "neighbours": 1, "J_meV": 3.7}, {"pair": "Cr–V1", "distance_Å": 3.0, "neighbours": 1, "J_meV": -2.5}, {"pair": "Cr–V1", "distance_Å": 3.0, "neighbours": 1, "J_meV": 1.3}, {"pair": "Cr–V1", "distance_Å": 3.47, "neighbours": 1, "J_meV": 9.2}, {"pair": "Cr–V1", "distance_Å": 3.64, "neighbours": 1, "J_meV": 3.9}, {"pair": "Cr–V1", "distance_Å": 3.73, "neighbours": 1, "J_meV": 2.3}, {"pair": "V2–V2", "distance_Å": 3.46, "neighbours": 2, "J_meV": 10.3}, {"pair": "Cr–Cr", "distance_Å": 3.46, "neighbours": 2, "J_meV": 2.2}, {"pair": "V1–V1", "distance_Å": 3.46, "neighbours": 2, "J_meV": 3.5}]}, "ground_state": {"method": "r²SCAN+U", "program": "dft", "energy_above_hull_meV_per_atom": 0, "magnetic_order": "ferromagnetic"}, "notes_on_the_results": {"notes": ["The couplings are from the energies of collinear orders, with the relaxed crystal held. 27 runs were made, in cells of up to 32 atoms, of which 3 are left out, for moments that changed their sizes or directions. The k-meshes have 60 to 120 points.", "They are fitted to E = −Σ J e·e over pairs of unit vectors, so a positive J favours parallel spins. There are 17 couplings, out to 3.7 Å, which take in those of longer bonds. Of the couplings, 1 is too small to tell from none, and taken as none. The fit misses the energies by 0.42 meV per spin, where those energies span 47 meV per spin.", "All of one atom's couplings add up to: Cr +34.6, V1 +58.1, V2 +73.3 meV.", "In the model this order is stable against every small turn, so no spiral, canting or other order lies lower.", "The magnons are from linear spin-wave theory without anisotropy. Their stiffness is the geometric mean of three principal values that run from 10.0 to 130 meV Å².", "With the same couplings, quantum spins that all had one S would have mean-field and Curie–Weiss temperatures (S + 1)/S times as large as these classical ones. But the model's moments differ in size, and if the real spins do too, no such factor holds.", "The remaining notes are on the crystal's structure and ground state.", "The crystal's relaxation began in space group C2/c with 16 atoms in the primitive cell, and didn't keep that symmetry."]}, "run_times": {"this_property": ["r²SCAN+U single point, 27 runs (spin-polarised): from 13 s (16 atoms, 120 k-points) to 41 s (32 atoms, 60 k-points) on 16 vCPUs (AMD EPYC), summing to 12 min.", "UppASD, classical Heisenberg Monte Carlo temperature scan with the model's ground state and spin waves (6 spins and 32 couplings per cell, supercells of some thousands of spins): 16 s on 16 vCPUs (Intel Xeon).", "Together these used 3.4 vCPU-hours."]}}